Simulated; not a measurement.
{"film": "amorphous In–Ga–Zn oxide (In:Ga:Zn = 3:1:1)", "defect": "an oxygen vacancy", "series": "Oxygen vacancies in amorphous In–Ga–Zn oxide (In:Ga:Zn = 3:1:1), from site to site", "method": "Plane-wave PAW DFT in our DFT code, at the one k-point (¼, ¼, ¼) and at the film's own fixed lattice. r²SCAN found the structures, with the middle of a smooth cutoff at 330 eV in the searches and then at 540 eV. HSE06, DD-PBE0 and HISS are single points at those structures, at 510 eV. DD-PBE0 has 1/ε∞ = 0.26 of exact exchange, by the film's calculated ε∞, and HISS is a double range-separated hybrid. An even number of electrons was relaxed without spin, and then tested for a lower magnetic state in r²SCAN, but in the hybrids only at saddles with a narrow gap. \"HSE06, relaxed\" is no single point, but has each structure converged again in HSE06. At each charge DFT relaxed starting structures about the site, and for a full shell that stayed there a learned potential proposed more. The lowest form at the site was taken, which needn't be the lowest in the cell. Where hops were searched, it then settled, step by step, into any lower minimum that it reaches with its electrons kept, either over less than 0.2 eV or, if that minimum is no hop away, by a way no higher than its lowest hop. Values are for the settled form unless they say otherwise. A vacancy lies at that O site of the perfect film which is left over when all O are matched to those by the least movement, so it can move while trapped electrons stay on some of the same metals. An ionised one often settles at another site, and its main level then includes that move. Annealing, which wasn't done, would let an ionised one find lower sites and the glass close up further about it, and so raise its levels. A formation energy has the Fermi level at the conduction edge, counts O from ½O₂ and H from ½H₂ at rest, and has Kumagai and Oba's correction for a charge's images. A level (q/q′) is the Fermi level at which those charges tie. Levels are counted from the same method's conduction edge in the perfect cell, with its atoms at rest, so a negative one is in the gap and a positive one in the band. That edge is at Γ, from a 2×2×2 mesh. Electrons that spread over more than a quarter of the atoms are the band's, and give no value. Atoms' shares and charges, lengths and harmonic wavenumbers are r²SCAN's. A free energy adds the ideal gas and three modes for each atom that comes or goes, and no other change in the film's vibrations or edges. To see whether the glass itself had relaxed, each full shell's form was undone, with any missing O put back in the best of up to 25 holes. A form one hop away wasn't, and may include such a gain. It's the end of one of the lowest few hops, and others may end lower. In, Ga and Zn count as bonded to O within 2.65, 2.35 and 2.5 Å, and to H within 2.45, 2.2 and 2.25. A bond to O is broken or made if it passes that by 0.15 Å on both sides. Coordinates are in Å from the O, the vacant site, the H or the middle of two H.", "film's_making": "The film is modelled by 8 cubic, periodic and stoichiometric cells of 168 atoms, with no surface and no hydrogen of their own. A learned potential cooled each from a melt, at 10 K/ps from 1,900 to 700 K, at no pressure. r²SCAN relaxed the cells to zero pressure, though a cube keeps a shear stress of about 1 GPa, and aged them: it put a vacancy (neutral, and +2) or a proton at each O, or a hydride beside each metal atom, relaxed, undid that and relaxed again, and kept any form that was over 0.04 eV lower with no O–O or metal–metal bond. A wider search can still find lower ones. A sputtered or ALD film isn't made so, and its structure may differ.", "known_errors": "At 34 sites r²SCAN's search was repeated with twice the effort and another seed. Of their 60 forms, 49 kept their energy within 0.05 eV. Seven came out lower, by up to 0.4 eV (about 30% of r²SCAN's gap), and four higher, by up to 0.75. Forms in five compositions were relaxed again in cells eight times as large, in r²SCAN at the lower cutoff and with no new search. Some bare vacancies then gave their electrons to the band, and fell by 0.4 to 1.5 eV (30% of r²SCAN's gap or more), so the small cell can hold forms that a film wouldn't. They were all three neutral ones whose filled level lay within 0.3 eV of the conduction edge, three of 13 from there to 0.7, and seven of nine at +1 within 0.6, but none of 13 deeper forms. With electrons kept at the defect, 39 levels moved by 0.05 eV (root mean square; 4% of that gap), and 81 formation energies by 0.06, but 20 others, in which more than five atoms move over 0.5 Å, by 0.18 (15%). At the same structures, 16 r²SCAN levels differed in VASP by 0.04 eV, and 40 formation energies by 0.07 (root mean squares; 3 and 5% of the gap). From each method's conduction edge, 29 levels lay on average 0.57 eV higher in r²SCAN than in the RPA with G₀W₀'s edge, and 0.40 higher in HSE06 (19 and 14% of G₀W₀'s gap). DD-PBE0's and HISS's differed from the RPA's by 2 and 5% of it (root mean squares), though their gaps are 17% wider. Where the ionised vacancy barely stays at its site, how far it settles depends on the search. ", "lab_check": "We found no measured thermodynamic level or formation energy of this defect in an amorphous film, so those and their trends with composition are unchecked. In crystalline ZnO, each method makes the vacancy deep, with no stable +1 charge, as is observed. Its filled level's depth there was 32% (1.0 eV) less than its absorption peak's energy in HSE06, which misses our bar of 0.8 eV, and 9 to 11% less in DD-PBE0 and HISS. With no bar set, 53 neutral vacancies' filled levels in amorphous InGaZnO₄ were compared with the mean optical depths of states in two sorts of transistor, which were put down to vacancies only by comparison with DFT. On average HSE06's were 17 and 31% too shallow, DD-PBE0's 36 and 13% too deep, and HISS's within 15%. HSE06's gap of amorphous InGaZnO₄ is 21% under measured ones, and DD-PBE0's and HISS's are 8 to 9% over.", "cell": {"atoms": "In42 Ga14 Zn14 O98", "side_Å": 13.0, "film's_density_g/cm³": 6.27}, "site": "cell 3, site 136 (In3Ga), an O that was chosen at random, apart from its cell's others", "that_O_in_the_perfect_film": {"its_metals_(and_how_many_O_each_has)": "Ga at 1.87 Å (5 O), In at 2.18 Å (5 O), In at 2.25 Å (6 O), In at 2.30 Å (5 O)", "Bader_charge_e": -1.31, "electron's_potential_energy_over_the_mean_at_O_eV": -0.34, "atoms_within_3.5_Å_xyz": "O 0.00 0.00 0.00; Ga 0.81 -0.43 1.64; In 1.86 0.38 -1.08; In -0.59 -1.81 -1.21; In -0.65 2.20 0.23; O 2.65 -0.20 0.74; O -1.01 -0.63 2.55; O 1.48 2.43 -0.12; O 1.57 -1.64 -1.74; O -1.66 -0.28 -2.42; O -2.59 1.30 0.70; O 1.15 1.18 2.57; O -2.48 -1.94 -0.08; O -1.40 2.35 -1.72; In -2.86 -0.64 1.51; O 1.28 1.43 -2.71; O 1.19 -2.09 2.36"}, "cell's_gap_eV": {"r²SCAN": 1.14, "HSE06": 2.22, "DD-PBE0": 3.01, "HISS": 3.12, "HSE06, relaxed": 2.33}, "calculated_static_permittivity_in_the_correction": 13.9, "charges": [{"charge": "+2", "starting_structures": "30, of which 6 went to another place or bonding", "film's_change": {"furthest_move": "O by 0.92 Å", "move_over_0.5_Å": "5 O and 1 Zn", "bonds_broken": "2 In–O and 2 Zn–O", "bonds_made": "3 In–O, 1 Ga–O and 2 Zn–O"}, "atoms_within_3.5_Å_xyz": "Ga 0.79 -0.57 1.83; O 2.09 -0.54 0.58; In -0.58 -1.96 -1.39; In 2.15 0.31 -1.31; O -1.00 -0.66 2.40; O 1.41 2.28 -0.14; In -0.67 2.61 0.11; O -2.36 1.37 0.69; O -1.62 -0.31 -2.34; O 1.50 -1.66 -1.92; O 1.20 1.08 2.62; O -2.40 -1.96 -0.12; O 1.22 1.38 -2.74; In -2.95 -0.59 1.38; O -1.42 2.40 -1.80; O -0.25 -3.44 0.01", "formation_energy_eV": {"r²SCAN": 3.74, "HSE06": 3.88, "DD-PBE0": 4.6, "HISS": 5.05, "HSE06, relaxed": 3.97}, "of_which_the_images'_correction_in_r²SCAN_eV": 0.35, "a_lower_form_one_hop_away": {"hop": "the vacancy moves", "barrier_in_r²SCAN_eV": 0.3, "formation_energy_eV": {"r²SCAN": 2.33, "HSE06": 2.49, "DD-PBE0": 3.21, "HISS": 3.63, "HSE06, relaxed": 2.58}}}, {"charge": "+1", "starting_structures": "5, of which 4 gave electrons to the conduction band", "trapped_electrons": {"of_the_highest_filled_level": "In with 4 O has 21% (and gains 0.41 e), Ga with 4 O has 18% (and gains 0.32 e)", "closest_of_those_metals": "In–Ga at 3.23 Å, against 3.46 in the perfect film"}, "film's_change": {"furthest_move": "O by 1.30 Å", "move_over_0.5_Å": "6 O, 1 Ga, 1 In and 1 Zn", "bonds_broken": "3 In–O, 1 Ga–O and 1 Zn–O", "bonds_made": "5 In–O, 2 Ga–O and 1 Zn–O"}, "trapped_electrons'_Kohn–Sham_level_eV": {"r²SCAN": -0.7, "HSE06": -1.26, "DD-PBE0": -2.0, "HISS": -1.87, "HSE06, relaxed": -1.27}, "formation_energy_eV": {"r²SCAN": 4.77, "HSE06": 4.69, "DD-PBE0": 5.07, "HISS": 5.46, "HSE06, relaxed": 4.75}, "of_which_the_images'_correction_in_r²SCAN_eV": 0.09}, {"charge": "0", "starting_structures": "35, of which 3 gave electrons to the conduction band", "trapped_electrons": {"of_the_highest_filled_level": "Ga with 3 O has 20% (and gains 0.76 e), In with 4 O has 11% (and gains 0.39 e)", "closest_of_those_metals": "Ga–In at 2.66 Å, against 3.02 in the perfect film"}, "film's_change": {"furthest_move": "O by 0.93 Å", "move_over_0.5_Å": "4 O, 1 Zn and 1 Ga", "bonds_broken": "2 Ga–O and 1 Zn–O", "bonds_made": "3 In–O, 1 Ga–O and 1 Zn–O"}, "atoms_within_3.5_Å_xyz": "Ga 0.51 -0.54 1.43; In 1.50 0.24 -0.92; In -0.64 -1.93 -1.26; In -0.69 2.60 0.33; O -1.12 -0.65 2.45; O 1.34 2.45 -0.11; O 1.22 0.94 2.39; O -1.56 -0.25 -2.38; O 1.50 -1.77 -1.74; O -2.42 1.42 0.77; O -2.46 -1.98 -0.08; O 1.29 1.28 -2.65; O 3.20 0.32 0.24; O -1.36 2.48 -1.65; O 1.15 -2.07 2.31; In -3.03 -0.54 1.38; In -2.94 1.17 -1.49", "trapped_electrons'_Kohn–Sham_level_eV": {"r²SCAN": -0.96, "HSE06": -1.61, "DD-PBE0": -2.35, "HISS": -2.25, "HSE06, relaxed": -1.62}, "formation_energy_eV": {"r²SCAN": 4.05, "HSE06": 3.71, "DD-PBE0": 3.73, "HISS": 4.01, "HSE06, relaxed": 3.7}, "a_lower_form_one_hop_away": {"hop": "the vacancy moves", "barrier_in_r²SCAN_eV": 1.27, "formation_energy_eV": {"r²SCAN": 3.93, "HSE06": 3.69, "DD-PBE0": 3.74, "HISS": 4.21, "HSE06, relaxed": 3.67}}}], "level_(+2/0)_from_the_conduction_edge_eV": {"r²SCAN": 0.15, "HSE06": -0.09, "DD-PBE0": -0.43, "HISS": -0.52, "HSE06, relaxed": -0.13}, "that_level_with_the_lower_forms_one_hop_away_eV": {"r²SCAN": 0.8, "HSE06": 0.6, "DD-PBE0": 0.27, "HISS": 0.29, "HSE06, relaxed": 0.54}, "stable_charge_at_the_conduction_edge,_before_any_hop": {"r²SCAN": "+2", "HSE06": "0", "DD-PBE0": "0", "HISS": "0", "HSE06, relaxed": "0"}, "those_methods_agree_on_it": false, "levels_with_every_charge_at_the_chosen_site_eV": {"(+2/+1)": {"r²SCAN": 1.03, "HSE06": 0.81, "DD-PBE0": 0.47, "HISS": 0.41, "HSE06, relaxed": 0.78}, "(+1/0)": {"r²SCAN": -0.72, "HSE06": -0.98, "DD-PBE0": -1.34, "HISS": -1.45, "HSE06, relaxed": -1.05}}, "correlation_energy_U_there,_the_second_electron's_level_less_the_first's_eV": {"r²SCAN": -1.74, "HSE06": -1.79, "DD-PBE0": -1.81, "HISS": -1.87, "HSE06, relaxed": -1.82}, "notes": ["In HSE06, DD-PBE0, HISS and relaxed HSE06, the other charge is the stable one after that hop."], "note_on_the_runs": "A run of rough relaxations has up to four, with the time of all and the steps of the longest.", "run_times": ["rough r²SCAN relaxations of a search, in our DFT code, 41 runs (167 to 168 atoms): 86 to 841 s each on 8 vCPUs (AMD EPYC, Intel Xeon).", "relaxations with a learned potential, and not DFT, 2 runs (167 atoms): 6 to 7 s each on one shared H100.", "r²SCAN relaxation and single point, in our DFT code, 6 runs (167 to 168 atoms): 212 to 846 s each on 8 vCPUs (AMD EPYC, Intel Xeon).", "single points in HSE06, DD-PBE0, HISS, with the search for lower states, in our DFT code, 3 runs (167 to 168 atoms): 37 to 48 s each on one H200.", "HSE06 relaxation and single point, in our DFT code, 3 runs (167 to 168 atoms): 20 to 31 s each on one H200.", "rough r²SCAN relaxations of a search, in our DFT code, 3 runs (167 atoms): 273 to 934 s each on 4 vCPUs (AMD EPYC, Intel Xeon).", "single points in HSE06, DD-PBE0, HISS, with the search for lower states, in our DFT code (167 atoms): 166 s on one H100.", "HSE06 relaxation and single point, in our DFT code (167 atoms): 68 s on one H100.", "the molecule O₂ in each method, in our DFT code (2 atoms): 46 s on one H200.", "r²SCAN force constants by finite differences, in our DFT code (168 atoms): 369 s on 8 vCPUs (AMD EPYC).", "single points in r²SCAN, HSE06, DD-PBE0, HISS, with the search for lower states, in our DFT code (168 atoms): 135 s on one H200.", "single points in HSE06, with the search for lower states, in our DFT code (168 atoms): 39 s on one H200."]}